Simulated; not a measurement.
{"formula": "NbPdCu2", "space_group": "Pmmn", "property": "plasma frequency and Fermi velocity", "method": {"name": "r²SCAN", "program": "The DFT code and BoltzTraP2 26.3.1", "known_error": "In our tests on 28 metals, its plasma frequencies missed the measured ones by 13% in the median and were mostly too high, most of all in the magnets Fe and FeSn, at 1.7 and 2.6 times the measured."}, "notes": ["BoltzTraP2 interpolated the bands from 2057 irreducible k-points. The sums over the Fermi surface are at 300 K, without spin–orbit coupling. The plasma frequency is Drude's, unscreened. All electrons are taken to have one mean free path λ, which isn't calculated. Correlations that make electrons heavier are left out."], "structure": {"origin_choice": 2, "cell": {"a": 4.422, "b": 5.556, "c": 4.537}, "sites": [["Nb", "2a", 0.25, 0.25, 0.1595], ["Pd", "2b", 0.25, 0.75, 0.1693], ["Cu", "4e", 0.25, 0.5019, 0.6582]], "relaxed_in": "r²SCAN", "starting_structure": "a calculated one from the Open Quantum Materials Database"}, "values": {"plasma_frequency_eV": 3.85, "rms_fermi_velocity_1e5_m_per_s": 3.83, "resistivity_times_mean_free_path_1e-16_ohm_m2": 13.4, "lowest_plasma_frequency_eV": 2.76, "highest_plasma_frequency_eV": 4.91, "resistivity_times_mean_free_path_along_best_axis_1e-16_ohm_m2": 8.61, "resistivity_times_mean_free_path_along_worst_axis_1e-16_ohm_m2": 23.0}, "ground_state": {"method": "r²SCAN", "program": "dft", "energy_above_hull_meV_per_atom": 75, "magnetic_order": "none"}, "notes_on_the_results": {"notes": ["The plasma frequency is 4.91 eV along b, 3.57 along a and 2.76 along c, with a root mean square of 3.85. On their own k-mesh, these sums have 0.54 states per eV and atom at the Fermi level.", "The resistivity times λ is 8.61 × 10⁻¹⁶ Ω m² along b, 15.7 along a and 23.0 along c, with a harmonic mean of 13.4."]}, "run_times": {"this_property": ["r²SCAN single point with band energies (8 atoms, 360 k-points, bands at 120 k-points): 20 s on 4 vCPUs (Intel Xeon).", "r²SCAN single point with band energies, 7 runs (8 atoms, 360 k-points): from 7 s (bands at 324 k-points) to 18 s (bands at 1,028 k-points) on 16 vCPUs (AMD EPYC), summing to 86 s.", "BoltzTraP2, band interpolation and Boltzmann transport, 4 runs (8 atoms, 5 bands): from 4 s (120 irreducible k-points) to 30 s (2,057 irreducible k-points) on 4 vCPUs (AMD EPYC), summing to 49 s.", "Together these used 28 vCPU-minutes."]}}